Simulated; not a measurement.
{"formula": "BaSnSi2O6", "space_group": "Cmcm", "property": "lattice thermal conductivity", "of": {"temperature_K": 600}, "method": {"name": "the phonons' Boltzmann equation with three-phonon, four-phonon and isotope scattering, and wave-like tunnelling between branches, on forces from r²SCAN", "program": "The DFT code, phono3py 4.13 and FourPhonon 1.3, with our own scripts for the force constants", "known_error": "In our test of r²SCAN near 300 K on 7 crystals with such strongly damped phonons, it was typically a factor of 1.4 from the measured value, and mostly too low."}, "notes": ["The crystal is taken as perfectly ordered, and any mixing of its elements on one kind of site, as in a solid solution, would usually lower the conductivity, and greatly if their masses differ widely.", "The conductivity is a mean over directions, for the perfect lattice as it is at 0 K, whether or not that survives to this temperature.", "The force constants were fitted to the forces in 70 randomly displaced supercells, with Born charges found by perturbation theory with r²SCAN.", "The strongest bonds set the cubic forces' share, which says little of a loosely held atom.", "The carriers' medians are weighted by the heat that each mode carries, and that of the free path needn't be the product of the other two. These medians follow whichever modes still carry the heat, so more scattering can raise them.", "The carriers' speed along a direction is only its part that way, and the figures that name no direction are of the mean.", "Branches are counted from the lowest at each wavevector.", "The phonons' mesh has 378 wavevectors, and a listed mode's share of the heat is that of all its equivalent wavevectors together. The modes nearest Γ also stand for the longer waves that the mesh misses, so their shares, and those of the lowest frequencies, depend on the mesh. The four-phonon rates are sampled at random, so the lifetime and share of a mode that is scattered mostly that way can be far off.", "Tunnelling between branches is in the conductivity, and is left out of the shares of the heat and of the medians.", "An element's sites are numbered in the order in which the structure lists them.", "Wavevectors q are in the reciprocal axes of the conventional cell. After ≡ comes the shortest equivalent one.", "The values leave out spin–orbit coupling.", "The remaining notes are on the crystal's structure and ground state.", "The gap in r²SCAN is typically 20 to 30% too narrow, by our tests."], "caution": "Some of these results are doubtful; see the notes after them.", "structure": {"cell": {"a": 5.435, "b": 15.449, "c": 7.205}, "sites": [["Ba", "4c", 0, 0.2851, 0.25], ["Sn", "4c", 0, 0.5792, 0.25], ["Si", "8f", 0, 0.104, 0.5268], ["O", "4a", 0, 0, 0], ["O", "4c", 0, 0.8727, 0.25], ["O", "16h", 0.2463, 0.147, 0.057]], "relaxed_in": "r²SCAN", "starting_structure": "a guess, made by putting other elements into another crystal's structure, and relaxing or resizing it with learned potentials"}, "values": {"conductivity_W_per_m_K": 2.0, "conductivity_by_axis_W_per_m_K": {"a": 2.1, "b": 1.2, "c": 2.7}, "isotopically_pure_conductivity_W_per_m_K": 2.0, "conductivity_in_100_nm_grains_W_per_m_K": 1.8, "conductivity_by_axis_within_one_100_nm_grain_W_per_m_K": {"a": 1.8, "b": 1.1, "c": 2.5}, "frequency_below_which_heat_is_carried_in_100_nm_grains_cm-1": {"50%": 71, "90%": 661}, "percent_of_heat_by_the_lowest_three_branches_in_100_nm_grains": 52, "lattice_thermal_diffusivity_mm2_per_s": 0.84, "isochoric_heat_capacity_MJ_per_m3_K": 2.43, "heat_carriers": {"median_free_path_nm": 7.8, "median_speed_km_per_s": 2.7, "median_lifetime_ps": 2.9, "percent_of_heat_capacity_that_carries_half_the_heat": 0.95}, "heat_carriers_along_the_best_direction": {"median_speed_km_per_s": 2.3, "median_lifetime_ps": 1.3, "percent_of_heat_capacity_that_carries_half_the_heat": 2.2}, "heat_carriers_along_the_worst_direction": {"median_speed_km_per_s": 2.2, "median_lifetime_ps": 5.0, "percent_of_heat_capacity_that_carries_half_the_heat": 0.2}, "frequency_below_which_heat_is_carried_cm-1": {"50%": 58, "90%": 591}, "percent_of_heat_by_frequency_cm-1": {"0 to 100": 65, "100 to 200": 10, "200 to 300": 4, "300 to 400": 4, "400 to 500": 5, "500 to 600": 2, "600 to 700": 2, "700 to 800": 2, "800 to 900": 1, "over 900": 5}, "percent_of_heat_by_branch": {"1": 16, "2": 22, "3": 21, "4": 2, "5": 2, "6": 1, "7 to 60": 36}, "modes_that_carry_the_most_heat": [{"branch": 3, "at": "q = (1/9, 0, 0)", "equivalent_wavevectors": 2, "frequency_cm-1": 42, "speed_km_per_s": 5.9, "lifetime_ps": 16, "percent_of_heat": 5.1}, {"branch": 3, "at": "q = (0, 0, 1/7)", "equivalent_wavevectors": 2, "frequency_cm-1": 44, "speed_km_per_s": 6.3, "lifetime_ps": 13, "percent_of_heat": 4.3}, {"branch": 2, "at": "q = (1/9, 0, 1/7)", "equivalent_wavevectors": 4, "frequency_cm-1": 38, "speed_km_per_s": 3.6, "lifetime_ps": 14, "percent_of_heat": 2.6}, {"branch": 2, "at": "q = (1/9, 1/3, 1/7)", "equivalent_wavevectors": 8, "frequency_cm-1": 41, "speed_km_per_s": 3.2, "lifetime_ps": 8.1, "percent_of_heat": 2.4}, {"branch": 3, "at": "q = (1/9, 1/3, 0)", "equivalent_wavevectors": 4, "frequency_cm-1": 49, "speed_km_per_s": 5.0, "lifetime_ps": 6.0, "percent_of_heat": 2.3}, {"branch": 3, "at": "q = (1/9, 0, 1/7)", "equivalent_wavevectors": 4, "frequency_cm-1": 55, "speed_km_per_s": 5.2, "lifetime_ps": 5.5, "percent_of_heat": 2.3}, {"branch": 2, "at": "q = (1/9, 1/3, 0)", "equivalent_wavevectors": 4, "frequency_cm-1": 34, "speed_km_per_s": 3.3, "lifetime_ps": 12, "percent_of_heat": 1.9}, {"branch": 1, "at": "q = (1/9, 0, 0)", "equivalent_wavevectors": 2, "frequency_cm-1": 16, "speed_km_per_s": 2.4, "lifetime_ps": 35, "percent_of_heat": 1.8}], "heat_capacity_weighted_anharmonic_linewidth_percent_of_frequency": 6.6, "cubic_forces_at_classical_thermal_displacements_percent_of_harmonic": 19, "four_phonon_percent_of_heat_carrying_phonons_scattering": 19, "tunnelling_percent_of_conductivity": 27}, "ground_state": {"method": "r²SCAN", "program": "dft", "energy_above_hull_meV_per_atom": 1, "magnetic_order": "none"}, "notes_on_the_results": {"notes": ["The conductivity would be 21% higher without four-phonon scattering, and unchanged in the relaxation-time approximation.", "Our own correction for the longest sound waves, which phono3py's mesh samples poorly, gives 10% of the conductivity.", "The grains' walls are taken to scatter every phonon. The conductivity in grains includes 0.56 W/(m K) of tunnelling, which was calculated again with the walls' scattering added to the modes' widths. The values by axis within one grain include tunnelling.", "Tunnelling isn't calculated again for the mean values without four-phonon scattering and with one isotope of each element, but is held at 0.56 W/(m K).", "By the fitted force constants, the lowest optical mode at Γ is 71 cm⁻¹, moving the atoms mostly along a, with 45% of its kinetic energy on Sn, 23% on Ba, 21% on O (18% on O3) and 11% on Si; and the lowest mode of the waves that double the cell, at the zone-boundary point q = (1, 0, 0) ≡ (0, 1, 0), is 44 cm⁻¹, moving the atoms mostly along a, with 38% of its kinetic energy on Ba, 35% on Sn and 19% on O (16% on O3). A mode can be low because its atoms are heavy, so these shares needn't show which atom is held most loosely.", "At 600 K its phonons are strongly damped. Heat then also shifts their frequencies, which is left out, and can change the value by a third or more.", "A separate calculation of its harmonic spectrum, by frozen waves, found no imaginary mode at its own wavevectors."]}, "run_times": {"this_property": ["Drawing of randomly displaced supercells: 2 s on 4 vCPUs (Intel Xeon).", "r²SCAN single point, 70 runs: from 8 s (60 atoms, 6 k-points) to 25 s (100 atoms, 2×2×2 k-mesh) on 16 vCPUs, summing to 17 min.", "r²SCAN single point, 4 runs (60 atoms, 4 k-points): 19 to 24 s each on 4 vCPUs (AMD EPYC), summing to 84 s.", "r²SCAN DFPT permittivity and Born charges with their ground state (20 atoms, 36 k-points, further k-points of its own for the field's response): 14 s on 16 vCPUs (AMD EPYC).", "phono3py and FourPhonon, phonon Boltzmann transport with three-phonon scattering and randomly sampled four-phonon processes, after a fit of force constants to given forces (20 atoms, 378 three-phonon q-points): 5.0 min on 16 vCPUs (AMD EPYC).", "Together these used 6.0 vCPU-hours."]}}